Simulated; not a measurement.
{"material": "amorphous La₀.₈Nb₀.₂O₁.₇ on monolayer WS₂", "family": "amorphous insulators on monolayer channels", "design": {"channel": "WS2", "host": "La", "guest": "Nb", "share": 0.2, "nitrogen": 0}, "what": "one cell of amorphous La₀.₈Nb₀.₂O₁.₇", "formula": "La27Nb7O58", "method": "Quenched from the melt with the learned potential PET-MAD, which also gave the vibrations, and relaxed with its cell in r²SCAN (our DFT code). The gap with vibrations is from one snapshot, so its difference from the gap at rest is noisy. A gap is at Γ. It passes over one filled level for every 20 anions, and up to as many empty ones that are spread over fewer than ten atoms. The optical permittivity is from r²SCAN in VASP.", "check_against_measurements": {"summary": "This method failed its check, against 20 barriers for holes by photoemission on MoS₂ and WS₂ of one or more layers. A change of insulator was 1.31 eV off (root mean square), where 0.5 was allowed and predicting no change gives 1.28. The values were 1.0 eV off, and the worst, one each of TiO₂ and ZnO, 2.5 eV. Three changes of channel on silica were 0.95 eV off, against 0.57. Six conduction edges by internal photoemission were from 0.4 eV too low to 1.4 eV too high. These figures are from before hydrogen was tethered to the anions in the melt. The channel's gap, which the barrier for electrons subtracts, is unchecked, as are the density, the permittivity and the bonds.", "properties": {}}, "caveats": ["By our own rule, a cell is partly crystallised if its cations' strongest Bragg peak is over half a perfect crystal's. Glassy ones have 0.15 to 0.4 of it, and some lie between.", "The hybrid's gaps of these glasses can miss those of real films by about 2 eV either way. Silica's is 9.9 eV against a measured 8.9 (Afanas'ev and Stesmans, 2000)."], "quench_ps": 14.1, "partly_crystallised": false, "density_g_cm3": 5.588, "optical_permittivity_zz": 4.133, "gap_ev": {"r2scan": 4.001, "hse06": 5.024, "dielectric_dependent_pbe0": 5.705, "dielectric_dependent_pbe0_with_vibrations": 5.491}, "cations": {"La": {"anions_around": 6.407, "median_bond_angstrom": 2.453}, "Nb": {"anions_around": 5.286, "median_bond_angstrom": 1.922}}, "largest_force_left_ev_angstrom": 0.027, "structure_from_learned_potential": {"lattice_angstrom": [[11.675, 0.0, 0.0], [0.0, 11.675, 0.0], [0.0, 0.0, 11.675]], "sites_fractional": [["La", 0.0676, 0.8267, 0.4524], ["O", 0.3653, 0.6378, 0.6909], ["Nb", 0.9877, 0.9138, 0.8193], ["La", 0.2539, 0.2187, 0.4167], ["O", 0.9591, 0.9104, 0.2796], ["La", 0.733, 0.7831, 0.5281], ["Nb", 0.5085, 0.2435, 0.2951], ["La", 0.7507, 0.9706, 0.2412], ["O", 0.6813, 0.7197, 0.8675], ["La", 0.2992, 0.9456, 0.2354], ["O", 0.4366, 0.5582, 0.9289], ["O", 0.9527, 0.4644, 0.8507], ["La", 0.2803, 0.2308, 0.0932], ["O", 0.5344, 0.2171, 0.1152], ["O", 0.7679, 0.1829, 0.0132], ["O", 0.254, 0.4646, 0.0819], ["O", 0.8297, 0.3822, 0.41], ["La", 0.7935, 0.3043, 0.2358], ["O", 0.7149, 0.4865, 0.0389], ["O", 0.1286, 0.2903, 0.969], ["La", 0.277, 0.5524, 0.2763], ["O", 0.6966, 0.964, 0.621], ["La", 0.5615, 0.5906, 0.7581], ["O", 0.439, 0.819, 0.3185], ["O", 0.9253, 0.2131, 0.8095], ["Nb", 0.0118, 0.0845, 0.3306], ["Nb", 0.6172, 0.1342, 0.0023], ["O", 0.6815, 0.2149, 0.6021], ["La", 0.0551, 0.8219, 0.1277], ["La", 0.9833, 0.1569, 0.0277], ["O", 0.3983, 0.1114, 0.3026], ["La", 0.31, 0.4716, 0.5869], ["O", 0.0762, 0.5297, 0.2539], ["La", 0.2267, 0.7329, 0.7899], ["O", 0.6014, 0.3066, 0.9071], ["O", 0.3493, 0.6088, 0.4479], ["Nb", 0.303, 0.473, 0.9247], ["La", 0.0907, 0.3244, 0.7669], ["O", 0.9905, 0.9541, 0.9783], ["La", 0.9262, 0.5904, 0.6987], ["O", 0.2202, 0.4121, 0.4149], ["O", 0.3866, 0.3286, 0.9617], ["O", 0.951, 0.6745, 0.0568], ["O", 0.0711, 0.4747, 0.6203], ["O", 0.4815, 0.2637, 0.4534], ["O", 0.6494, 0.1465, 0.3123], ["O", 0.0099, 0.7588, 0.7916], ["O", 0.4993, 0.4193, 0.6579], ["O", 0.6844, 0.7689, 0.1971], ["O", 0.8931, 0.1251, 0.2164], ["La", 0.4024, 0.7748, 0.5362], ["La", 0.7599, 0.6751, 0.035], ["O", 0.6452, 0.9894, 0.0621], ["La", 0.533, 0.4309, 0.0808], ["O", 0.9232, 0.7076, 0.5245], ["O", 0.1772, 0.7845, 0.2908], ["O", 0.3704, 0.0465, 0.0599], ["O", 0.2118, 0.8197, 0.6011], ["O", 0.563, 0.0875, 0.8569], ["O", 0.1732, 0.925, 0.835], ["O", 0.1298, 0.0913, 0.1796], ["La", 0.5726, 0.0619, 0.4985], ["O", 0.6079, 0.3755, 0.2731], ["O", 0.9112, 0.0525, 0.4521], ["O", 0.4067, 0.9886, 0.5711], ["O", 0.153, 0.0206, 0.4059], ["O", 0.2222, 0.2258, 0.6098], ["O", 0.2389, 0.8651, 0.0462], ["O", 0.7404, 0.5153, 0.674], ["O", 0.9155, 0.3435, 0.083], ["O", 0.6536, 0.8972, 0.3926], ["La", 0.2299, 0.0275, 0.6563], ["La", 0.0423, 0.4905, 0.0514], ["O", 0.3782, 0.3356, 0.24], ["O", 0.5751, 0.7594, 0.6514], ["O", 0.4058, 0.8649, 0.8538], ["La", 0.7937, 0.3549, 0.8936], ["O", 0.61, 0.6545, 0.4221], ["La", 0.6205, 0.8963, 0.8009], ["La", 0.6573, 0.3923, 0.5251], ["Nb", 0.3124, 0.9659, 0.9327], ["La", 0.4556, 0.2563, 0.7815], ["O", 0.174, 0.5671, 0.892], ["O", 0.0216, 0.9972, 0.6827], ["O", 0.0511, 0.2383, 0.3659], ["O", 0.4904, 0.6054, 0.2007], ["La", 0.019, 0.443, 0.42], ["O", 0.2861, 0.3943, 0.7802], ["O", 0.3079, 0.1026, 0.8383], ["Nb", 0.5595, 0.7189, 0.2871], ["La", 0.8426, 0.1017, 0.6493], ["O", 0.832, 0.9463, 0.8038]]}, "structure_after_r2scan": {"lattice_angstrom": [[11.823, 0.14, 0.343], [0.14, 11.541, 0.018], [0.343, 0.018, 11.618]], "sites_fractional": [["La", 0.0673, 0.8462, 0.4697], ["O", 0.3695, 0.6328, 0.6784], ["Nb", 0.9921, 0.9092, 0.8303], ["La", 0.2364, 0.2225, 0.4243], ["O", 0.9589, 0.9184, 0.2848], ["La", 0.7345, 0.7656, 0.5164], ["Nb", 0.496, 0.249, 0.3035], ["La", 0.7531, 0.9701, 0.2278], ["O", 0.6989, 0.7027, 0.8509], ["La", 0.3005, 0.9462, 0.24], ["O", 0.4189, 0.5497, 0.913], ["O", 0.8947, 0.5172, 0.8922], ["La", 0.2813, 0.2307, 0.1054], ["O", 0.5319, 0.2232, 0.1202], ["O", 0.7639, 0.1761, 0.027], ["O", 0.2508, 0.4671, 0.0774], ["O", 0.8266, 0.3974, 0.385], ["La", 0.7756, 0.3131, 0.2207], ["O", 0.7064, 0.4677, 0.0675], ["O", 0.1381, 0.2937, 0.9669], ["La", 0.2705, 0.5585, 0.277], ["O", 0.7129, 0.9561, 0.6241], ["La", 0.5596, 0.5955, 0.75], ["O", 0.4521, 0.8312, 0.3139], ["O", 0.935, 0.2165, 0.8182], ["Nb", 0.0106, 0.0914, 0.3262], ["Nb", 0.6157, 0.1326, 0.0061], ["O", 0.6887, 0.214, 0.5991], ["La", 0.0604, 0.8169, 0.143], ["La", 0.9922, 0.1578, 0.0284], ["O", 0.3734, 0.1319, 0.2883], ["La", 0.3438, 0.4644, 0.5698], ["O", 0.0757, 0.5372, 0.2527], ["La", 0.2307, 0.7221, 0.7916], ["O", 0.6059, 0.3095, 0.9057], ["O", 0.3692, 0.6055, 0.4346], ["Nb", 0.2961, 0.4531, 0.9157], ["La", 0.0974, 0.3261, 0.7585], ["O", 0.9881, 0.9506, 0.9899], ["La", 0.9036, 0.6055, 0.7103], ["O", 0.2078, 0.4261, 0.4308], ["O", 0.3861, 0.315, 0.9568], ["O", 0.9536, 0.6785, 0.0747], ["O", 0.0124, 0.4567, 0.6337], ["O", 0.4553, 0.2643, 0.4634], ["O", 0.6315, 0.1463, 0.3127], ["O", 0.0197, 0.7532, 0.7998], ["O", 0.5181, 0.4201, 0.6563], ["O", 0.684, 0.7635, 0.181], ["O", 0.889, 0.1324, 0.2251], ["La", 0.4082, 0.7771, 0.5287], ["La", 0.7762, 0.6514, 0.0214], ["O", 0.6352, 0.9859, 0.0638], ["La", 0.5168, 0.4337, 0.0796], ["O", 0.9296, 0.7143, 0.5285], ["O", 0.1815, 0.7841, 0.3067], ["O", 0.3715, 0.046, 0.0563], ["O", 0.2192, 0.819, 0.6065], ["O", 0.5814, 0.0859, 0.8546], ["O", 0.1797, 0.9194, 0.8465], ["O", 0.1234, 0.0932, 0.1751], ["La", 0.5882, 0.0599, 0.5047], ["O", 0.5918, 0.3812, 0.292], ["O", 0.934, 0.054, 0.469], ["O", 0.4136, 0.9902, 0.5639], ["O", 0.1579, 0.0269, 0.3948], ["O", 0.1931, 0.2141, 0.6162], ["O", 0.2443, 0.861, 0.0568], ["O", 0.7314, 0.5512, 0.6285], ["O", 0.9176, 0.3427, 0.0774], ["O", 0.6725, 0.9048, 0.3902], ["La", 0.2395, 0.0231, 0.6658], ["La", 0.0426, 0.492, 0.0554], ["O", 0.3754, 0.3544, 0.2387], ["O", 0.572, 0.7669, 0.6456], ["O", 0.4159, 0.8499, 0.8605], ["La", 0.7956, 0.3503, 0.9052], ["O", 0.6104, 0.6517, 0.406], ["La", 0.631, 0.8893, 0.8022], ["La", 0.666, 0.3985, 0.5112], ["Nb", 0.3187, 0.9567, 0.9345], ["La", 0.4756, 0.2506, 0.7771], ["O", 0.1627, 0.5398, 0.8715], ["O", 0.0304, 0.9918, 0.692], ["O", 0.0479, 0.2467, 0.3617], ["O", 0.479, 0.612, 0.1856], ["La", 0.0065, 0.455, 0.423], ["O", 0.2989, 0.3772, 0.7637], ["O", 0.3271, 0.0893, 0.8301], ["Nb", 0.5581, 0.714, 0.272], ["La", 0.8495, 0.0951, 0.6569], ["O", 0.8381, 0.9378, 0.8148]]}, "run_times": ["r²SCAN and HSE06 on the channel in our DFT code, 2 runs (3 to 12 atoms): 22 to 28 s each on 16 vCPUs (AMD EPYC, Intel Xeon).", "melt, quench and vibrations of the glass with PET-MAD, 6 runs (92 atoms): 1,123 to 1,785 s each on 4 vCPUs (AMD EPYC, Intel Xeon).", "r²SCAN relaxation of the glass in our DFT code, 6 runs (92 atoms): 192 to 1,268 s each on 16 vCPUs (AMD EPYC, Intel Xeon).", "levels of the glass in our DFT code, once with HSE06 and twice with dielectric-dependent PBE0, 6 runs (92 atoms): 231 to 415 s each on 16 vCPUs (AMD EPYC, Intel Xeon).", "melt and quench of the film with PET-MAD, 16 runs (120 atoms): 794 to 2,094 s each on 4 vCPUs (AMD EPYC, Intel Xeon).", "relaxation of the sheet on the film with PET-MAD and D3, 16 runs (156 atoms): 284 to 570 s each on 4 vCPUs (AMD EPYC, Intel Xeon).", "r²SCAN+rVV10 relaxation of the stack in our DFT code, 16 runs (156 atoms): 83 to 172 s each on 16 vCPUs (AMD EPYC, Intel Xeon)."]}